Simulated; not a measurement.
{"formula": "Sr2(C2HO4)2(C2O4)·2H2O", "space_group": "P2_1/c", "property": "effective masses", "method": {"name": "r²SCAN+rVV10 without spin–orbit coupling or phonons, as the bare bands' conductivity masses, averaged over each edge's carriers at 300 K", "program": "The DFT code and BoltzTraP2 26.3.1"}, "notes": ["A carrier's mass is the harmonic mean over directions.", "The distance to the next band is the least at one k-point, among the states within 0.1 eV of the edge.", "Values are capped at 50 mₑ. A heavier mass is only rough, and the interpolation's noise can make it far too light.", "Coordinates of k are in the reciprocal axes of the conventional cell.", "The remaining notes are on the crystal's structure and ground state.", "The gap in r²SCAN+rVV10 is typically 20 to 30% too narrow, by our tests."], "caution": "Some of these results are doubtful; see the notes after them.", "values": {"electron_mass_mₑ": 3.6, "electron_masses_by_direction_mₑ": {"at 4° from [10−1]": 1.6, "at 19° from [101]": 4.8, "along b": "over 50"}, "electron_density_of_states_mass_mₑ": 5.0, "effective_density_of_conduction_states_at_300_K_per_cm3": 2.8e+20, "conduction_bottom_at": "Γ", "distance_to_the_next_conduction_band_eV": 0.0, "hole_mass_mₑ": 7.7, "hole_masses_by_direction_mₑ": {"along c": 2.9, "normal to the bc plane": 26, "along b": "over 50"}, "hole_density_of_states_mass_mₑ": 12, "effective_density_of_valence_states_at_300_K_per_cm3": 1e+21, "valence_top_at": "zone-boundary point k = (0, 0.5, 0.5)", "distance_to_the_next_valence_band_eV": 0.0}, "structure": {"cell": {"a": 5.711, "b": 16.817, "c": 7.912, "beta": 127.99}, "sites": [["Sr", "4e", 0.1476, 0.0818, 0.3795], ["H", "4e", 0.1712, 0.6037, 0.8697], ["H", "4e", 0.2438, 0.5695, 0.7167], ["H", "4e", 0.3508, 0.7463, 0.3559], ["C", "4e", 0.0599, 0.2381, 0.633], ["C", "4e", 0.3192, 0.2212, 0.1531], ["C", "4e", 0.4905, 0.518, 0.5859], ["O", "4e", 0.01, 0.1671, 0.5785], ["O", "4e", 0.0754, 0.7182, 0.3232], ["O", "4e", 0.2565, 0.5554, 0.5166], ["O", "4e", 0.2846, 0.5635, 0.8575], ["O", "4e", 0.2925, 0.0073, 0.7209], ["O", "4e", 0.3733, 0.1508, 0.1956], ["O", "4e", 0.4661, 0.2291, 0.6219]], "relaxed_in": "r²SCAN+rVV10", "starting_structure": "a measured one, of the deuterated compound, from the Crystallography Open Database"}, "ground_state": {"method": "r²SCAN+rVV10", "program": "dft", "energy_above_hull_meV_per_atom": 53, "magnetic_order": "none"}, "notes_on_the_results": {"notes": ["Electrons, whose edge lies at Γ: 1.64 mₑ at 4° from [10−1], 4.78 at 19° from [101] and 110 along b, with a harmonic mean of 3.63. Their density-of-states mass, with all bands and valleys, is 5.01 mₑ. At the edge's own wavevector, the next band lies 0.01 eV higher. Among the states within 0.1 eV of the edge, that vertical distance falls to zero.", "Holes, whose edge lies at the zone-boundary point k = (0, 0.5, 0.5): 2.86 mₑ along c, 26.3 normal to the bc plane and 390 along b, with a harmonic mean of 7.70. Their density-of-states mass, with all bands and valleys, is 11.6 mₑ. Two bands meet at the edge, to within 5 meV."], "on_the_method": {"known_error": "We have no test on bands as narrow as its electrons' and holes', whose masses depend strongly on the functional, and whose real carriers often hop as small polarons."}}, "run_times": {"this_property": ["r²SCAN+rVV10 single point with band energies, 6 runs (56 atoms, 16 k-points): from 10 s (bands at 1 k-point) to 1.7 min (bands at 320 k-points) on 16 vCPUs (AMD EPYC), summing to 4.7 min.", "BoltzTraP2, band interpolation and Boltzmann transport (56 atoms, 10 bands, 236 irreducible k-points): 6 s on 4 vCPUs (AMD EPYC).", "Together these used 75 vCPU-minutes."]}}